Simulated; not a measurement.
{"formula": "Fe2Pd", "space_group": "Fd-3m", "property": "electric field gradients and quadrupole couplings", "method": {"name": "r²SCAN", "program": "dft", "known_error": "In our tests on 74 crystals, none a known magnet or with a U, 83 quadrupole couplings lay typically 10% from the measured ones, but small ones can be far off, and in four salts with nearly degenerate d orbitals Fe's Mössbauer splittings were mostly 1.6 to 3 times too large."}, "notes": ["The gradients are for atoms at rest. Vzz is the tensor's principal value of largest size.", "The gradients are those of the magnetic state, whose order, uneven filling of the orbitals or slight distortion can give a site a gradient or an asymmetry that the structure's symmetry forbids. Where it makes a site's atoms differ, the largest is given.", "The remaining notes are on the crystal's structure and ground state.", "r²SCAN puts the magnetic metals Cr, Fe and Co too low in energy beside many of their compounds, so one that has been made can seem unstable, most of all where that element is among its competing phases.", "r²SCAN can give a metal moments that are too large, or that the real one lacks, and can choose the wrong order."], "structure": {"origin_choice": 2, "cell": {"a": 6.792}, "sites": [["Fe", "16c", 0, 0, 0], ["Pd", "8b", 0.375, 0.375, 0.375]], "relaxed_in": "r²SCAN", "starting_structure": "a calculated one from the Open Quantum Materials Database"}, "values": {"sites": {"Fe": {"Vzz_1e21_V_per_m2": -8.75, "asymmetry": 0.0, "Vzz_axis": "along ⟨111⟩"}, "Pd": {"Vzz_1e21_V_per_m2": 0.0}}}, "ground_state": {"method": "r²SCAN", "program": "dft", "energy_above_hull_meV_per_atom": 73, "magnetic_order": "ferromagnetic"}, "notes_on_the_results": {"notes": ["Among the atoms of Fe, Vzz lies along 4 different directions.", "By Löwdin's projections, Fe's d orbitals hold 6.72 electrons, and dxy + dx²−y² − (dxz + dyz)/2 − dz² is −0.28, with z along the axis of Vzz. These counts move charge from anions to cations, so they compare only between sites with like neighbours, and to about 0.03 electron. A positive imbalance makes Vzz more positive, but uneven p orbitals, which aren't counted, often outweigh it."]}, "run_times": {"this_property": ["r²SCAN single point with electric field gradients (6 atoms, 17×17×17 k-mesh, spin-polarised): 17 s on 16 vCPUs (AMD EPYC).", "r²SCAN single point with electric field gradients (6 atoms, 13×13×13 k-mesh, spin-polarised): 37 s on 4 vCPUs (AMD EPYC).", "r²SCAN single point (6 atoms, 10×10×10 k-mesh, spin-polarised): 23 s on 4 vCPUs (AMD EPYC).", "Together these used 8.5 vCPU-minutes."]}}